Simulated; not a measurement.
{"formula": "Na2CaS3", "space_group": "P-1", "property": "orbital make-up of the electronic states", "method": {"name": "r²SCAN, with Löwdin's projections of the states", "program": "our DFT code", "known_error": "In our tests on 61 crystals, our DFT code and VASP agreed within 0.05 eV on a centre and 1 point on a share nine times in ten, but another choice of orbitals often changes a share by 10 to 60% of itself, and typically moves a centre by 0.1 eV, or by 0.3 for an early metal's d and 0.7 for a metal's p."}, "notes": ["Our DFT code projects the states on free atoms' orbitals, made orthogonal by Löwdin's method, and our own script averages over energy, so counts and shares are approximate.", "A shell's centre is the mean energy of the middle 80% of its filled states, over all its element's atoms, and its marks are the means around their 10% and 90% points. Its count includes its share of the bonds, so a formally empty shell has one too.", "Energies are from the valence-band top, and states are counted down to −17 eV. A shell may have gaps between its marks, so its centre is a mean and needn't be a level. Weight in a distant band can pull a mark far out, and the centre too.", "The shares of the highest filled and the lowest empty state are means over any states that are degenerate with them. Those within 0.3 eV can differ, since a flatter band nearby can outweigh that state.", "The rest of the states lies in shells that aren't named, such as most elements' outer s, or in no orbital, as between the atoms. At the lowest empty state it is so large that the named shells are a poor description. Most metals' empty p shells aren't projected on, so their neighbours' counts and shares take in part of that weight.", "The empty d shell of Ca is projected on for the shares, and not for the counts.", "The d shell of Ca is wide enough to take in part of the neighbours' states, so its weight in the filled states can be too high.", "The remaining notes are on the crystal's structure and ground state.", "The gap in r²SCAN is typically 20 to 30% too narrow, by our tests."], "structure": {"cell": {"a": 4.112, "b": 8.321, "c": 8.399, "alpha": 86.95, "beta": 85.3, "gamma": 83.71}, "sites": [["Na", "1a", 0, 0, 0], ["Na", "1c", 0, 0.5, 0], ["Na", "2i", 0.3687, 0.1801, 0.2926], ["Ca", "2i", 0.2455, 0.6263, 0.3508], ["S", "2i", 0.1853, 0.6054, 0.679], ["S", "2i", 0.3201, 0.1362, 0.7219], ["S", "2i", 0.4691, 0.2308, 0.9329]], "relaxed_in": "r²SCAN", "starting_structure": "a calculated one from the Alexandria database"}, "values": {"filled_shells": {"S 3p": {"electrons_per_atom": 5.0, "centre_eV": -1.71, "lower_mark_eV": -3.8, "upper_mark_eV": -0.2}}, "shares_within_0.3_eV_of_the_valence_band_top_percent": {"S 3p": 94, "Ca 3d": 2, "the rest": 3}, "shares_within_0.3_eV_of_the_conduction_band_bottom_percent": {"S 3p": 63, "Ca 3d": 5, "the rest": 32}, "shares_of_the_highest_filled_state_percent": {"S 3p": 96, "Ca 3d": 2, "the rest": 2}, "shares_of_the_lowest_empty_state_percent": {"S 3p": 52, "Ca 3d": 5, "the rest": 44}}, "ground_state": {"method": "r²SCAN", "program": "our DFT code", "energy_above_hull_meV_per_atom": 79, "magnetic_order": "none"}, "run_times": {"this_property": ["Our DFT code, r²SCAN single point with density of states, 2 runs (12 atoms, 54 k-points, 686-point k-mesh for the density of states): 20 to 24 s each on 16 vCPUs (AMD EPYC).", "Of these, the runs added for the analysis of the shells (methods run: r²SCAN) used 6.4 vCPU-minutes.", "Of these, the runs added for the analysis of the band edges (methods run: r²SCAN) used 5.3 vCPU-minutes.", "A calculation may also rest on runs that weren't added for it."]}}